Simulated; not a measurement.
{"formula": "NaCoF3", "space_group": "Pnma", "property": "magnetic ordering temperature, exchange couplings and magnons", "method": {"name": "r²SCAN+U (U = 2.3 eV on Co) fit to collinear orders' energies, with a classical Monte Carlo", "program": "The DFT code and UppASD 6.0.2", "known_error": "On oxides and fluorides with a U it was mostly too low, and came within a quarter of the measured ordering temperature for 7 of 9 in our first test but only 1 of 11 in a second, where it gave 0.1 to 2 times the measured one, and it was far too high for a ferromagnetic iodide."}, "notes": ["The couplings are from the energies of collinear orders, with the relaxed crystal held. 15 runs were made, in cells of up to 40 atoms. The k-meshes have 24 to 36 points.", "The magnons are from linear spin-wave theory without anisotropy.", "The Curie–Weiss temperature is much rougher than an ordering temperature, and can have the wrong sign where couplings compete.", "A coupling's neighbours are the number of such pairs that an atom of its first site has, on average.", "With the same couplings, quantum spins S would have mean-field and Curie–Weiss temperatures (S + 1)/S times as large as these classical ones.", "With a U the couplings and magnons may still be too strong. Classical spins order too low, which can hide that in the temperature.", "The remaining notes are on the crystal's structure and ground state.", "In our tests on five chlorides and bromides, the gap in r²SCAN with a U was up to 1.5 eV too narrow. We have tested no fluoride, whose gap may be several eV too narrow.", "r²SCAN+U can choose the wrong magnetic order, or give one to a crystal that really has none."], "structure": {"cell": {"a": 5.612, "b": 7.722, "c": 5.406}, "sites": [["Na", "4c", 0.0615, 0.25, 0.4858], ["Co", "4a", 0, 0, 0], ["F", "4c", 0.4549, 0.25, 0.6135], ["F", "8d", 0.1971, 0.5568, 0.6931]], "relaxed_in": "r²SCAN+U (U = 2.3 eV on Co)", "starting_structure": "a measured one from the Crystallography Open Database"}, "values": {"neel_temperature_K": 77, "mean_field_temperature_K": 109, "curie_weiss_temperature_K": -113, "model_keeps_the_order": true, "magnon_bandwidth_meV": 19, "fastest_magnon_speed_km_per_s": 7.3, "slowest_magnon_speed_km_per_s": 5.8, "mean_spins_with_what_they_induce_μB": {"Co": 3.0}, "chief_couplings": [{"pair": "Co–Co", "distance_Å": 3.86, "neighbours": 2, "spins": "opposed", "J_meV": -6.27}, {"pair": "Co–Co", "distance_Å": 3.9, "neighbours": 4, "spins": "opposed", "J_meV": -4.05}, {"pair": "Co–Co", "distance_Å": 5.41, "neighbours": 2, "spins": "parallel", "J_meV": -0.03}, {"pair": "Co–Co", "distance_Å": 5.49, "neighbours": 8, "spins": "parallel", "J_meV": -0.03}, {"pair": "Co–Co", "distance_Å": 5.61, "neighbours": 2, "spins": "parallel", "J_meV": -0.08}]}, "measured": ["The measured magnetic order is antiferromagnetic, at 4 K, by neutron diffraction, on a powder (Crawford et al., arXiv:2504.03410, 2025).", "The measured Néel temperature is 74 K (quoted by Jakymiw et al., Physics and Chemistry of Minerals, 2017).", "A real order can be non-collinear, or repeat over a longer distance than any of the few arrangements that are calculated.", "Measured: Curie-Weiss temperature -207 K.", "Measured: Néel temperature 74 K (approximate, neutron diffraction).", "Measured: Néel temperature 78 K (approximate, vibrating sample magnetometer)."], "ground_state": {"method": "r²SCAN+U", "program": "dft", "energy_above_hull_meV_per_atom": 0, "magnetic_order": "antiferromagnetic"}, "notes_on_the_results": {"notes": ["They are fitted to E = −Σ J e·e over pairs of unit vectors, so a positive J favours parallel spins. There are 7 couplings, out to 6.6 Å, which take in those of longer bonds. Of the couplings, 1 is too small to tell from none, and taken as none. The fit misses the energies by 0.02 meV per spin, where those energies span 29 meV per spin.", "All of one atom's couplings add up to: Co +28.3 meV. In such a sum each counts as positive where it favours this order. In the model, parallel spins lie 29 meV per spin above this order, with the structure held.", "In the model this order is stable against every small turn, so no spiral, canting or other order lies lower."]}, "run_times": {"this_property": ["r²SCAN+U single point, 4 runs (20 atoms, 36 k-points, spin-polarised): 18 to 24 s each on 4 vCPUs (AMD EPYC), summing to 85 s.", "r²SCAN+U single point, 11 runs (40 atoms, spin-polarised): from 15 s to 28 s (both of those: 24 k-points) on 16 vCPUs (AMD EPYC), summing to 3.9 min.", "UppASD, classical Heisenberg Monte Carlo temperature scan with the model's ground state and spin waves (4 spins and 36 couplings per cell, supercells of some thousands of spins): 20 s on 16 vCPUs (AMD EPYC).", "Together these used 73 vCPU-minutes."]}}